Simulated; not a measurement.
{"formula": "Ca2Al2Ge3", "space_group": "C2/m", "property": "optical response and colour of a metal", "method": {"name": "r²SCAN", "program": "dft", "known_error": "In our tests on 21 metals, its reflectance near 633 nm missed the measured one by 4 percentage points in the median, but by 19 to 28 in copper, TiN and AuAl₂, and in an earlier test by 38 in VN."}, "notes": ["The spectrum is that of independent particles, without local fields or spin–orbit coupling. The free electrons' damping isn't calculated, but taken as 0.1 eV. The transitions between bands are smeared by 0.1 eV, and their lifetimes, which would smooth peaks and dips, are left out.", "A reflectance is a flat surface's at normal incidence, and the colour is that of its mirror reflection in daylight. They and ε are means over polarisations. The film is free-standing and has that mean ε, and the sunlight is AM1.5G. The sphere is far smaller than the wavelength, and a value for a range is a mean over photon energy.", "The lowest plasmon is taken as the first energy at which ε₁ rises through zero with an ε₂ under 2, or under 5 if that zero is sharp. The strongest peak of energy loss can lie far higher. Over 8 eV ε₁ often grazes zero, so the plasmon can be many eV wide, and another zero could have counted. Its energy hasn't been tested against measurement."], "values": {"unscreened_plasma_energy_of_free_electrons_eV": 2.39, "least_unscreened_plasma_energy_over_polarisations_eV": 1.76, "polarisation_of_plasmon_and_onset": "in the direction in which the crystal conducts best", "lowest_plasmon_eV": 14.18, "interband_onset_eV": null, "reflectance_percent": {"450 nm": 47, "550 nm": 42, "633 nm": 40, "650 nm": 40}, "permittivity_at_633_nm": {"ε1": 13, "ε2": 11}, "interband_ε2": {"0.5 eV": 20, "0.75 eV": 8.9, "1 eV": 7.6, "1.25 eV": 5.5, "1.5 eV": 6.8, "2 eV": 11, "3 eV": 17, "5 eV": 9.9}, "colour_CIELAB": {"L*": 71, "a*": -2, "b*": -5, "C*": 5}, "sunlight_absorbed_by_an_opaque_piece_percent": 59, "daylight_through_a_10_nm_film_percent": 30, "width_of_hyperbolic_range_eV": 0.0, "absorption_of_a_small_sphere_in_water_um2_per_um3": {"400 to 700 nm": 8.5, "700 to 1350 nm": 4.8}, "mean_interband_ε2_from_800_to_2500_nm": 8.6}, "structure": {"cell": {"a": 15.985, "b": 4.103, "c": 11.863, "beta": 125.33}, "sites": [["Ca", "4i", 0.1143, 0, 0.459], ["Ca", "4i", 0.2321, 0, 0.8361], ["Al", "4i", 0.0842, 0, 0.1496], ["Al", "4i", 0.4647, 0, 0.1929], ["Ge", "4i", 0.1144, 0, 0.9616], ["Ge", "4i", 0.3416, 0, 0.6968], ["Ge", "4i", 0.4269, 0, 0.3789]], "relaxed_in": "r²SCAN", "starting_structure": "a calculated one from the Alexandria database"}, "ground_state": {"method": "r²SCAN", "program": "dft", "energy_above_hull_meV_per_atom": 41, "magnetic_order": "none"}, "notes_on_the_results": {"notes": ["The free electrons' plasma energy is 2.39 eV (3.0 along b, 2.2 at 14° from a and 1.8 at 50° from c). The plasmon is given for light polarised in the direction in which the crystal conducts best. That polarisation's ε₁ first rises through zero at 1.10 eV, but with an ε₂ of 8.6 that is too damped to count as a plasmon. The lowest zero that is sharp, or has little loss, is the plasmon at 14.18 eV.", "Up to 8 eV, the mean ε₂ of the transitions between bands has a local peak of 20 at 3.4 eV. For light polarised in the direction in which the crystal conducts best, the ε₂ of the transitions between bands is already over 1 at 0.3 eV, the lowest energy that is looked at, so no onset is given. A clear window, in which it stays under 1 just above the plasmon, is looked for only where the plasmon lies under 5 eV.", "At 633 nm, depending on the polarisation, the reflectance runs from 34 to 43%, a contrast of 9 points.", "Between 0.5 and 5 eV, a small sphere of it in water absorbs with its most prominent peak at 0.77 eV, where its cross-section for each volume is 6.8 μm² per μm³ and ε is −0.05 + 7.6i for the polarisation that absorbs most. By 5 eV that cross-section has risen further, to 52. The sphere's plasmon needs ε₁ near −3.5 and a small ε₂.", "From 3.42 eV to 4.28 eV, ε₁ is negative for one polarisation and positive for another, and that is the widest of several such stretches. But to count as hyperbolic it has to be larger in size than ε₂ in both, and no such range is 0.05 eV wide. Within that stretch it comes nearest at 3.84 eV, where ε is −5.5 + 18i at 17° from c and 5.3 + 17i at 18° from a."]}, "run_times": {"this_property": ["r²SCAN single point with independent-particle optics (14 atoms, 225 k-points, 179 bands, k·p interpolation between the k-points): 67 s on 16 vCPUs (AMD EPYC)."]}}